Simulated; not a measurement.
{"formula": "C6H9N7O3", "space_group": "P-1", "property": "relaxed structure and formation energy", "method": {"name": "r²SCAN+rVV10", "program": "dft", "known_error": "On molecular and organic crystals with hydrogen in our tests, none with a Hubbard U, it put 14 formation energies 0.1 eV per atom below their measured enthalpies, and made volumes 5% too small, on average. Its competing phases and elements may have used any of our builds. Put on one zero, their energies agreed within 0.13 meV per atom in nine of ten, but about one magnetic run in fifty ended in another state."}, "notes": ["The hull is built from a list of measured and predicted phases of these elements, in the same method. Most of those were relaxed by a learned potential and then loosely by DFT, which in a few left the potential's cell as it was.", "The formation energy leaves out zero-point energy, which matters with so much hydrogen, and in our tests those of compounds rich in N–H bonds lay 0.06 to 0.19 eV per atom below their measured enthalpies.", "The cohesive energy is relative to free atoms, and not to free molecules.", "An organic compound can lie far above the hull and still keep, since its bonds change only over high barriers.", "The groups are judged by their atoms' distances, and leave out bonds to metals.", "A label such as C1 counts that element's sites, in the structure's order.", "The formation energy is relative to graphite, H₂ molecules, O₂ molecules and N₂ molecules.", "Our list of phases has no other structure of this formula, so none was compared.", "In a crystal of molecules, the gap in r²SCAN+rVV10 was typically 35 to 45% narrower than by G₀W₀ in our tests."], "values": {"formation_energy_eV_per_atom": -0.213, "energy_above_hull_meV_per_atom": 277, "cohesive_energy_eV_per_atom": 4.59, "band_gap_eV": 2.4, "gap_is_direct": false, "least_direct_gap_eV": 2.47, "density_g_per_cm3": 1.68, "volume_Å3_per_atom": 8.96, "magnetic_order": "none", "covalent_groups_of_non_metals_per_formula_unit": {"C6H7N7O2": 1, "H2O": 1}, "dimensions_of_bonding": 0, "is_polar": false, "nearest_neighbours_Å": {"H–O": 0.97, "H–N": 1.01, "C–H": 1.09, "C–O": 1.22, "N–N": 1.29, "C–N": 1.3}, "neighbours": {"C1": "3 N (1 at 1.32, 1 at 1.33 and 1 at 1.37 Å)", "C2": "3 H at 1.09 Å and 1 C at 1.50 Å", "C3": "1 N at 1.30 Å and 2 C at 1.47 and 1.49 Å", "C4": "2 N at 1.32 and 1.34 Å and 1 C at 1.47 Å", "C5": "2 H at 1.09 Å (109° apart), 1 O at 1.46 Å and 1 C at 1.50 Å (O–C–C 107°)", "C6": "2 O at 1.22 and 1.31 Å (125° apart) and 1 C at 1.49 Å", "H1, H4, H5, H8 and H9": "1 C at 1.09 Å", "H2": "1 O at 0.98 Å, facing 1 N at 1.94 Å (O–H···N 169°)", "H3": "1 O at 0.97 Å, facing 1 O at 1.88 Å (O–H···O 176°)", "H6": "1 N at 1.01 Å, facing 1 O at 1.99 Å (N–H···O 126°)", "H7": "1 N at 1.02 Å, facing 1 N at 1.94 Å (N–H···N 174°)", "O1": "2 H at 0.97 and 0.98 Å (105° apart)", "O2": "2 C at 1.31 and 1.46 Å (117° apart)", "O3": "1 C at 1.22 Å", "N1": "2 N at 1.32 and 1.36 Å and 1 C at 1.37 Å", "N2 and N3": "1 C at 1.30 to 1.33 Å and 1 N at 1.32 to 1.35 Å (C–N–N 106 to 114°)", "N4 and N6": "2 N at 1.29 to 1.36 Å (105 to 113° apart)", "N5": "2 C at 1.32 and 1.34 Å (116° apart)", "N7": "2 H at 1.01 and 1.02 Å (120° apart) and 1 C at 1.32 Å"}, "lowest_mixture_of_other_formulas": [{"formula": "NH4CH2O2N", "space_group": "Ibam", "share_of_atoms": 0.66, "formation_energy_eV_per_atom": -0.731, "structure_is_from": "the Materials Project"}, {"formula": "C", "share_of_atoms": 0.18}, {"formula": "N2", "space_group": "P4_2/mnm", "share_of_atoms": 0.16, "formation_energy_eV_per_atom": -0.047, "structure_is_from": "the Materials Project"}], "energy_above_that_mixture_meV_per_atom": 277}, "measured": ["Measured at 295 K: a = 5.246 Å, b = 9.242 Å, c = 10.221 Å, α = 88.87°, β = 81.20° and γ = 87.31° (Journal of Organic Chemistry, 2010; COD 4025879). The relaxed volume is 8.4% smaller. In the measured cell, the relaxed fractional coordinates put every atom but H within 0.15 Å of its measured place, and every H within 0.29 Å. A measured place of H is often rough, above all where it was found with X-rays, which hardly see H and put it too near the atom that it is bonded to.", "Measured: volume 9.78 Å³/atom (295 K, diffraction)."], "structure": {"cell": {"a": 5.056, "b": 8.803, "c": 10.191, "alpha": 86.82, "beta": 82.25, "gamma": 86.02}, "sites": [["C", "2i", 0.0544, 0.2833, 0.0006], ["C", "2i", 0.2346, 0.0655, 0.343], ["C", "2i", 0.2906, 0.2702, 0.7528], ["C", "2i", 0.3832, 0.3675, 0.8474], ["C", "2i", 0.4083, 0.1675, 0.402], ["C", "2i", 0.4163, 0.2687, 0.6115], ["H", "2i", 0.0361, 0.1202, 0.3383], ["H", "2i", 0.0931, 0.6268, 0.7301], ["H", "2i", 0.1616, 0.5978, 0.5808], ["H", "2i", 0.2108, 0.9582, 0.4007], ["H", "2i", 0.3235, 0.042, 0.2422], ["H", "2i", 0.3047, 0.5485, 0.2778], ["H", "2i", 0.3567, 0.4825, 0.1151], ["H", "2i", 0.4134, 0.2806, 0.3527], ["H", "2i", 0.3875, 0.8819, 0.5979], ["O", "2i", 0.0578, 0.5602, 0.6617], ["O", "2i", 0.2915, 0.1846, 0.54], ["O", "2i", 0.3851, 0.6628, 0.4289], ["N", "2i", 0.0155, 0.8109, 0.0893], ["N", "2i", 0.113, 0.7362, 0.8883], ["N", "2i", 0.0945, 0.1812, 0.7862], ["N", "2i", 0.2278, 0.8889, 0.0329], ["N", "2i", 0.2545, 0.3739, 0.9709], ["N", "2i", 0.2788, 0.842, 0.9139], ["N", "2i", 0.4083, 0.5497, 0.1853]], "relaxed_in": "r²SCAN+rVV10", "before_relaxation": {"source": "a measured one from the Crystallography Open Database", "space_group": "P-1", "cell": {"a": 5.246, "b": 9.242, "c": 10.221, "alpha": 88.87, "beta": 81.2, "gamma": 87.31}, "sites": [["C", "2i", 0.0606, 0.2871, 0.0023], ["C", "2i", 0.2339, 0.0712, 0.3407], ["C", "2i", 0.2941, 0.2681, 0.7536], ["C", "2i", 0.383, 0.3651, 0.8488], ["C", "2i", 0.405, 0.1674, 0.3995], ["C", "2i", 0.4193, 0.2639, 0.6112], ["H", "2i", 0.065, 0.1187, 0.3493], ["H", "2i", 0.082, 0.609, 0.715], ["H", "2i", 0.128, 0.575, 0.58], ["H", "2i", 0.215, 0.9791, 0.3882], ["H", "2i", 0.307, 0.0522, 0.2496], ["H", "2i", 0.317, 0.5524, 0.2692], ["H", "2i", 0.373, 0.5008, 0.1256], ["H", "2i", 0.411, 0.2639, 0.3634], ["H", "2i", 0.418, 0.8726, 0.6028], ["O", "2i", 0.0516, 0.5468, 0.6559], ["O", "2i", 0.2968, 0.1823, 0.54], ["O", "2i", 0.39, 0.6723, 0.4292], ["N", "2i", 0.0055, 0.8045, 0.0872], ["N", "2i", 0.1028, 0.7286, 0.8863], ["N", "2i", 0.104, 0.184, 0.7861], ["N", "2i", 0.2142, 0.8789, 0.0312], ["N", "2i", 0.2573, 0.3741, 0.9722], ["N", "2i", 0.2652, 0.8313, 0.9118], ["N", "2i", 0.4144, 0.5567, 0.1857]]}}, "notes_on_the_results": {"notes": ["DFT reaches this structure both by itself and after a learned potential has taken the relaxation's first steps. No distortion of lower symmetry was looked for, except any that an order of spins or orbitals brings, so the crystal may be unstable against one.", "Its volume ends 8% smaller than in the measured structure from which it began. The calculation leaves out thermal and zero-point expansion.", "The strongest bonds, judged by their lengths, form separate C₆H₇O₂N₇ and H₂O groups, and the shortest contact between those is H–O at 1.88 Å. Between atoms other than H it is O–N at 2.84 Å.", "The relaxed crystal is itself among the listed phases, and the Materials Project or the COD lists a sample in its space group.", "No moments survive from a start with parallel spins.", "The band gap is indirect, from the zone-boundary point k = (0, 0.5, 0.5) to a point near k = (0.42, 0.25, −0.17). The least direct gap lies at the zone-boundary point k = (0, 0.5, 0.5). Here k is in the reciprocal axes of the conventional cell."]}, "run_times": {"relaxation_and_ground_state": ["The learned potential PET-MAD, first guess at the structure, which DFT may not use (50 atoms): 35 s on 4 vCPUs (AMD EPYC).", "r²SCAN+rVV10 single point, 2 runs (50 atoms, 24 k-points, spin-polarised): 8 to 13 s each on 16 vCPUs (AMD EPYC).", "r²SCAN+rVV10 relaxation, 4 runs (50 atoms): from 20 s (16 k-points, 11 steps) to 34 s (24 k-points, 18 steps) on 16 vCPUs, summing to 97 s.", "r²SCAN+rVV10 single point with band energies, 2 runs (50 atoms, 24 k-points): 9 s (bands at 22 k-points) and 14 s (bands at 70 k-points) on 16 vCPUs (AMD EPYC).", "Together these used 40 vCPU-minutes."]}}